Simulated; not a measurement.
{"material": "ZrO2 with La on 3.12% of the cation sites, Y on 3.12% of the cation sites and compensating vacancies on 1.56% of the O sites, stress-free", "wanted": "its permittivity, stiffness and piezoelectric constants", "series": ["ZrO2 with 1 La on cation sites, 1 X on cation sites and 1 anion vacancy, in a cell of 32 formula units, stress-free: the element X changes", "Fluorite oxides with 1 La on cation sites, 1 Y on cation sites and 1 anion vacancy, in a cell of 32 formula units, stress-free: the host changes", "ZrO2 with n La on cation sites, n Y on cation sites and n anion vacancies, in a cell of 32 formula units, stress-free: the number n changes"], "method": "Plane-wave PAW DFT in our DFT code, at 0 K, in a neutral periodic cell of 32 formula units, Zr30LaYO63, with a smooth cutoff centred at 570 eV (510 in HSE06). Structures were searched with the learned potential PET-MAD, and relaxed on the forces of r²SCAN+rVV10. The cations are in one fixed quasi-random arrangement. Vacancies and guest anions are on the lowest sites that a search of each stress-free phase found. The search for the tetragonal phase leans against forms in which Hf and Zr lose their eighth bond, so such a form can lie lower. The cell's edges are relaxed and its angles held, but for the monoclinic one. Values in r²SCAN, PBEsol, LDA and HSE06 are each relaxed again in that functional, on its own lattice. Gaps are between the last filled and the first empty level on four k-points that include Γ, after a search for lower electronic states. Optical permittivities and Born charges are by perturbation theory, on k-points that our DFT code refines. The ions' harmonic response, the stiffness and the Berry phases are by finite differences on the k-point (¼, ¼, ¼), and in HSE06 on those four points.", "definitions": "Permittivities are relative and at fixed strain, stiffnesses are at fixed field, and piezoelectric constants are the proper ones. All are those of one domain, with no part from moving walls, hopping defects or a change of phase. Axes 1, 2 and 3 are x, y and z, which lie along or near each cell's a, b and c. In the polar phase a is the long axis, and c points along the polarisation as counted from the fluorite structure. The tetragonal phase has a cell like the fluorite's, and its fourfold axis is that of its largest shift, which is usually a. d33f is along c, with the plane across it clamped. A mean is a third of the trace. The effective polar frequency is that at which one vibration with all the Born charges' strength would give the ions' part of the permittivity. The shifts are means along axis 3, for a field or a strain along it, and linearity is tested only there. Coordinations are Hoppe's effective ones.", "known_errors": ["Mean errors of r²SCAN+rVV10 against measurements at room temperature, with marks that were set beforehand: monoclinic and polar fluorites' static permittivity, 17% on 4 values (mark 25%); bulk yttria-stabilised zirconia's static permittivity, 21% on 4 values (mark 20%) and 44% on 1 change with doping, which misses; doped tetragonal and cubic films' static permittivity, 41% on 6 values (mark 25%), which misses; yttria-stabilised zirconia's optical permittivity, 9% on 1 value (mark 10%).", "For HfO2 and its alloys alone, the sizes were off by these amounts: static permittivity −31 to +145% (8 values).", "For ZrO2 and its alloys alone, the sizes were off by these amounts: static permittivity −11 to +27% (6 values); optical permittivity +9% (1 value).", "Laboratories differ by up to about half on these permittivities. Stiffnesses, piezoelectric constants, strained films and uncompensated vacancies weren't checked against measurements.", "Against denser k-meshes, in one or two doped cells, the semilocal permittivities, stiffnesses and e33 moved by 0.2% at most, and the shears' e by under 2%, but the one k-point splits tetragonal HfO2's two equal principal values by up to 6%.", "In 16 polar cells VASP, along our DFT code's patterns of shifts, differed on average by 2.9% in the ions' part of ε33, 3.7% in e33 and 0.6% in C33.", "In 3 doped hafnias, the standard deviation between two or three quasi-random arrangements was 0 to 2% in the monoclinic phase's mean static permittivity, 1 to 5% in the polar one's, 18 to 39% in the tetragonal one's and 7 to 43% in e33.", "In 5 doped zirconias, the standard deviation between two or three quasi-random arrangements was 0 to 1% in the monoclinic phase's mean static permittivity, 1 to 10% in the polar one's, 2 to 7% in the tetragonal one's and 3 to 32% in e33."], "phases": {"polar orthorhombic (Pca2₁)": {"mean_static_permittivity": {"r²SCAN+rVV10": 25.5, "r²SCAN": 26.3, "PBEsol": 26.8, "LDA": 25.1, "HSE06": 25.4}, "static_permittivity_11_22_33": {"r²SCAN+rVV10": [21.9, 26.4, 28.1], "r²SCAN": [22.5, 27.5, 29.0], "PBEsol": [23.1, 28.3, 29.0], "LDA": [21.7, 26.3, 27.3], "HSE06": [21.7, 26.5, 28.0]}, "mean_optical_permittivity": {"r²SCAN+rVV10": 5.0, "r²SCAN": 4.98, "PBEsol": 5.45, "LDA": 5.44, "HSE06": 4.63}, "e33_C_per_m2": {"r²SCAN+rVV10": -1.72, "r²SCAN": -1.51, "PBEsol": -1.6, "LDA": -1.85, "HSE06": -1.42}, "e31_C_per_m2": {"r²SCAN+rVV10": -1.48, "r²SCAN": -1.72, "PBEsol": -1.36, "LDA": -1.01, "HSE06": -1.79}, "e32_C_per_m2": {"r²SCAN+rVV10": -2.01, "r²SCAN": -1.97, "PBEsol": -1.87, "LDA": -1.83, "HSE06": -1.87}, "e15_C_per_m2": {"r²SCAN+rVV10": -0.23, "r²SCAN": -0.28, "PBEsol": -0.22, "LDA": -0.13, "HSE06": -0.3}, "e24_C_per_m2": {"r²SCAN+rVV10": 0.67, "r²SCAN": 0.67, "PBEsol": 0.72, "LDA": 0.73, "HSE06": 0.59}, "d33_pm_per_V": {"r²SCAN+rVV10": -3.1, "r²SCAN": -2.2, "PBEsol": -2.9, "LDA": -4.0, "HSE06": -1.8}, "d31_pm_per_V": {"r²SCAN+rVV10": -1.7, "r²SCAN": -3.0, "PBEsol": -1.5, "LDA": 0.2, "HSE06": -3.6}, "d32_pm_per_V": {"r²SCAN+rVV10": -4.0, "r²SCAN": -3.7, "PBEsol": -3.8, "LDA": -3.8, "HSE06": -3.2}, "d15_pm_per_V": {"r²SCAN+rVV10": -2.8, "r²SCAN": -3.8, "PBEsol": -2.9, "LDA": -1.6, "HSE06": -4.2}, "d24_pm_per_V": {"r²SCAN+rVV10": 8.0, "r²SCAN": 8.3, "PBEsol": 9.3, "LDA": 8.9, "HSE06": 7.0}, "d33f_pm_per_V": {"r²SCAN+rVV10": -4.89, "r²SCAN": -4.24, "PBEsol": -4.66, "LDA": -5.25, "HSE06": -3.81}, "C11_C22_C33_GPa": {"r²SCAN+rVV10": [357, 356, 354], "r²SCAN": [337, 357, 359], "PBEsol": [346, 348, 345], "LDA": [379, 364, 354], "HSE06": [334, 374, 375]}, "C23_C13_C12_GPa": {"r²SCAN+rVV10": [116, 108, 139], "r²SCAN": [117, 101, 129], "PBEsol": [116, 109, 138], "LDA": [122, 125, 156], "HSE06": [121, 98, 128]}, "C44_C55_C66_GPa": {"r²SCAN+rVV10": [83, 81, 112], "r²SCAN": [81, 75, 107], "PBEsol": [77, 76, 106], "LDA": [82, 84, 115], "HSE06": [84, 74, 108]}, "Hill_bulk_and_shear_moduli_GPa": {"r²SCAN+rVV10": [199, 101], "r²SCAN": [194, 98], "PBEsol": [196, 95], "LDA": [211, 101], "HSE06": [197, 100]}, "gap_eV": {"r²SCAN+rVV10": 3.81, "r²SCAN": 3.84, "PBEsol": 3.36, "LDA": 3.34, "HSE06": 4.92}, "lattice_constants_A": {"r²SCAN+rVV10": [5.287, 5.077, 5.115], "r²SCAN": [5.303, 5.089, 5.131], "PBEsol": [5.272, 5.066, 5.103], "LDA": [5.228, 5.032, 5.063], "HSE06": [5.285, 5.075, 5.117]}, "what_explains_them_in_r²SCAN+rVV10": {"volume_per_cation_site_A3": 34.33, "density_g_per_cm3": 6.005, "by_element": {"La": {"coordination": 6.4, "bond_A": 2.402, "bader_charge_e": 2.12, "mean_born_charge_e": 4.26, "shift_against_O_pm_per_MV_per_cm": 1.1, "shift_against_O_pm_per_percent_of_strain": -2.47}, "Zr": {"coordination": 6.6, "bond_A": 2.144, "bader_charge_e": 2.68, "mean_born_charge_e": 5.35, "shift_against_O_pm_per_MV_per_cm": 0.98, "shift_against_O_pm_per_percent_of_strain": -1.21}, "Y": {"coordination": 6.8, "bond_A": 2.271, "bader_charge_e": 2.25, "mean_born_charge_e": 4.02, "shift_against_O_pm_per_MV_per_cm": 1.0, "shift_against_O_pm_per_percent_of_strain": -1.7}, "O": {"coordination": 3.4, "bond_A": 2.149, "bader_charge_e": -1.35, "mean_born_charge_e": -2.68}}, "largest_shear_stress_that_the_held_shape_leaves_GPa": 0.2, "anions'_mean_polar_shift_A": 0.28, "vacancies'_and_guest_anions'_sites": [{"what": "anion vacancy", "bonded_sites": ["La", "Zr", "Zr"], "nearest_dopant_A": 2.0}], "effective_polar_frequency_per_cm": 297, "ions'_part_of_the_permittivity_33": {"linear": 23.2, "between fields of ±1 MV/cm": 23.2}, "with_the_ions_clamped": {"e33_C_per_m2": 0.61, "C33_GPa": 409}, "ions'_part_of_e33_C_per_m2": {"linear": -2.32, "between strains of ±0.5%": -2.32}}}, "tetragonal (P4₂/nmc)": {"mean_static_permittivity": {"r²SCAN+rVV10": 46.6, "r²SCAN": 53.2, "PBEsol": 50.0, "LDA": 38.6, "HSE06": 49.2}, "static_permittivity's_principal_values": {"r²SCAN+rVV10": [21.1, 53.3, 65.3], "r²SCAN": [20.9, 61.4, 77.4], "PBEsol": [22.6, 56.9, 70.6], "LDA": [22.9, 44.0, 48.8], "HSE06": [21.0, 60.0, 66.6]}, "mean_optical_permittivity": {"r²SCAN+rVV10": 5.04, "r²SCAN": 5.01, "PBEsol": 5.51, "LDA": 5.52, "HSE06": 4.67}, "Hill_bulk_and_shear_moduli_GPa": {"r²SCAN+rVV10": [186, 70]}, "gap_eV": {"r²SCAN+rVV10": 4.49, "r²SCAN": 4.51, "PBEsol": 3.92, "LDA": 3.89, "HSE06": 5.67}, "lattice_constants_A": {"r²SCAN+rVV10": [5.206, 5.108, 5.111], "r²SCAN": [5.233, 5.119, 5.123], "PBEsol": [5.183, 5.095, 5.098], "LDA": [5.118, 5.056, 5.06], "HSE06": [5.212, 5.103, 5.106]}, "share_of_Hf_and_Zr_with_eight_bonds_of_those_that_vacancies_allow": {"r²SCAN+rVV10": 0.95, "r²SCAN": 0.88, "PBEsol": 0.95, "LDA": 0.95, "HSE06": 0.88}, "what_explains_them_in_r²SCAN+rVV10": {"volume_per_cation_site_A3": 33.98, "density_g_per_cm3": 6.066, "by_element": {"La": {"coordination": 7.5, "bond_A": 2.438, "bader_charge_e": 2.14, "mean_born_charge_e": 4.24, "shift_against_O_pm_per_MV_per_cm": 1.83}, "Zr": {"coordination": 6.6, "bond_A": 2.153, "bader_charge_e": 2.69, "mean_born_charge_e": 5.42, "shift_against_O_pm_per_MV_per_cm": 2.4}, "Y": {"coordination": 7.7, "bond_A": 2.324, "bader_charge_e": 2.27, "mean_born_charge_e": 4.02, "shift_against_O_pm_per_MV_per_cm": 1.52}, "O": {"coordination": 3.4, "bond_A": 2.161, "bader_charge_e": -1.35, "mean_born_charge_e": -2.71}}, "largest_shear_stress_that_the_held_shape_leaves_GPa": 0.6, "anions'_mean_tetragonal_shift_along_a_b_c_A": [0.21, 0.03, 0.02], "vacancies'_and_guest_anions'_sites": [{"what": "anion vacancy", "bonded_sites": ["La", "Zr", "Zr", "Zr"], "nearest_dopant_A": 2.1}], "effective_polar_frequency_per_cm": 211, "ions'_part_of_the_permittivity_33": {"linear": 58.3, "between fields of ±1 MV/cm": 58.0}}}, "monoclinic (P2₁/c)": {"mean_static_permittivity": {"r²SCAN+rVV10": 20.1, "r²SCAN": 20.5, "PBEsol": 21.0, "LDA": 19.7, "HSE06": 19.7}, "static_permittivity's_principal_values": {"r²SCAN+rVV10": [16.8, 21.2, 22.3], "r²SCAN": [17.3, 21.6, 22.7], "PBEsol": [17.6, 22.0, 23.4], "LDA": [16.5, 20.7, 22.0], "HSE06": [17.0, 20.6, 21.7]}, "mean_optical_permittivity": {"r²SCAN+rVV10": 4.84, "r²SCAN": 4.79, "PBEsol": 5.24, "LDA": 5.24, "HSE06": 4.46}, "Hill_bulk_and_shear_moduli_GPa": {"r²SCAN+rVV10": [157, 87]}, "gap_eV": {"r²SCAN+rVV10": 3.89, "r²SCAN": 3.93, "PBEsol": 3.43, "LDA": 3.38, "HSE06": 5.05}, "lattice_constants_A": {"r²SCAN+rVV10": [5.307, 5.148, 5.255], "r²SCAN": [5.348, 5.175, 5.249], "PBEsol": [5.314, 5.15, 5.233], "LDA": [5.256, 5.106, 5.203], "HSE06": [5.343, 5.172, 5.222]}, "what_explains_them_in_r²SCAN+rVV10": {"angles_deg": [90.0, 90.0, 98.9], "volume_per_cation_site_A3": 35.46, "density_g_per_cm3": 5.813, "by_element": {"La": {"coordination": 5.8, "bond_A": 2.365, "bader_charge_e": 2.13, "mean_born_charge_e": 4.36, "shift_against_O_pm_per_MV_per_cm": 0.72}, "Zr": {"coordination": 6.6, "bond_A": 2.141, "bader_charge_e": 2.68, "mean_born_charge_e": 5.27, "shift_against_O_pm_per_MV_per_cm": 0.6}, "Y": {"coordination": 6.8, "bond_A": 2.258, "bader_charge_e": 2.24, "mean_born_charge_e": 3.97, "shift_against_O_pm_per_MV_per_cm": 0.49}, "O": {"coordination": 3.4, "bond_A": 2.147, "bader_charge_e": -1.34, "mean_born_charge_e": -2.64}}, "largest_shear_stress_that_the_held_shape_leaves_GPa": 0.2, "vacancies'_and_guest_anions'_sites": [{"what": "anion vacancy", "bonded_sites": ["La", "Zr", "Zr"], "nearest_dopant_A": 2.1}], "effective_polar_frequency_per_cm": 338, "ions'_part_of_the_permittivity_33": {"linear": 16.3, "between fields of ±1 MV/cm": 16.3}}}}, "changes": {"from": "ZrO2, stress-free", "the polar phase's mean static permittivity": {"r²SCAN+rVV10": 0.5, "r²SCAN": 0.5, "PBEsol": 0.4, "LDA": 0.6, "HSE06": 0.6, "methods_agree_on_the_sign": "yes"}, "the polar phase's e33, in C/m²": {"r²SCAN+rVV10": -0.06, "r²SCAN": -0.03, "PBEsol": -0.04, "LDA": -0.07, "HSE06": -0.01, "methods_agree_on_the_sign": "too close to tell"}, "the polar phase's d33 with its plane clamped, in pm/V": {"r²SCAN+rVV10": -0.46, "r²SCAN": -0.34, "PBEsol": -0.37, "LDA": -0.49, "HSE06": -0.25, "methods_agree_on_the_sign": "yes"}, "the tetragonal phase's mean static permittivity": {"r²SCAN+rVV10": -2.1, "r²SCAN": -3.6, "PBEsol": -1.5, "LDA": -1.6, "HSE06": -3.1, "methods_agree_on_the_sign": "yes"}, "the monoclinic phase's mean static permittivity": {"r²SCAN+rVV10": 0.3, "r²SCAN": 0.4, "PBEsol": 0.4, "LDA": 0.2, "HSE06": 0.5, "methods_agree_on_the_sign": "too close to tell"}}, "r²SCAN+rVV10_structure_of_the_polar_phase": {"cell_A": [[10.575, 0.0, 0.0], [0.0, 10.153, 0.0], [0.0, 0.0, 10.231]], "fractional_positions": {"La": "0.9968 0.0095 0.9982", "Zr": "0.9833 0.9893 0.5014; 0.0134 0.7564 0.7519; 0.0148 0.7555 0.2495; 0.9844 0.4853 0.9989; 0.9823 0.4948 0.5020; 0.0137 0.2625 0.7439; 0.0093 0.2675 0.2690; 0.7637 0.9904 0.7466; 0.7645 0.9890 0.2505; 0.7365 0.7606 0.0015; 0.7339 0.7589 0.4996; 0.7646 0.4925 0.2487; 0.7299 0.2585 0.9986; 0.7295 0.2556 0.4992; 0.4826 0.9898 0.0014; 0.4822 0.9876 0.5012; 0.5175 0.7588 0.7533; 0.5153 0.7577 0.2509; 0.4894 0.4945 0.9992; 0.4846 0.4899 0.4993; 0.5150 0.2568 0.7471; 0.5145 0.2569 0.2500; 0.2637 0.9867 0.7530; 0.2638 0.9880 0.2553; 0.2367 0.7529 0.0002; 0.2326 0.7574 0.5017; 0.2655 0.4946 0.7459; 0.2655 0.4909 0.2481; 0.2529 0.2635 0.9881; 0.2358 0.2560 0.4982", "Y": "0.7615 0.4923 0.7496", "O": "0.8643 0.8582 0.8727; 0.8826 0.8530 0.6241; 0.8661 0.8561 0.3763; 0.8798 0.8471 0.1294; 0.9395 0.5906 0.8275; 0.8202 0.5934 0.5592; 0.9344 0.5858 0.3170; 0.8154 0.5847 0.0670; 0.8742 0.3421 0.8804; 0.8841 0.3531 0.6203; 0.8637 0.3557 0.3772; 0.8873 0.3507 0.1288; 0.9281 0.0909 0.7887; 0.8113 0.0838 0.5543; 0.9380 0.0867 0.3052; 0.8057 0.0952 0.0735; 0.6130 0.9019 0.8769; 0.6311 0.8914 0.6246; 0.6140 0.8926 0.3753; 0.6327 0.8943 0.1260; 0.6788 0.6707 0.8274; 0.5683 0.6553 0.5731; 0.6826 0.6590 0.3191; 0.5666 0.6599 0.0735; 0.6102 0.3877 0.8768; 0.6263 0.3863 0.6191; 0.6147 0.3929 0.3721; 0.6355 0.3924 0.1246; 0.6795 0.1584 0.8178; 0.5646 0.1525 0.5719; 0.6805 0.1584 0.3188; 0.5562 0.1596 0.0701; 0.3677 0.8556 0.8766; 0.3811 0.8562 0.6273; 0.3654 0.8528 0.3770; 0.3857 0.8572 0.1261; 0.4336 0.5917 0.8214; 0.3183 0.5905 0.5689; 0.4313 0.5877 0.3173; 0.3161 0.5842 0.0695; 0.3691 0.3603 0.8674; 0.3825 0.3540 0.6204; 0.3638 0.3547 0.3702; 0.3886 0.3573 0.1207; 0.4198 0.0984 0.8300; 0.3143 0.0906 0.5761; 0.4295 0.0899 0.3230; 0.2933 0.0886 0.0739; 0.1240 0.8808 0.8708; 0.1313 0.8954 0.6243; 0.1146 0.8909 0.3766; 0.1416 0.8783 0.1317; 0.1853 0.6557 0.8206; 0.0688 0.6575 0.5748; 0.1840 0.6551 0.3249; 0.0731 0.6440 0.0779; 0.1228 0.3930 0.8742; 0.1351 0.3913 0.6237; 0.1169 0.3980 0.3761; 0.1317 0.3542 0.1221; 0.1650 0.1468 0.8413; 0.0653 0.1620 0.5612; 0.1782 0.1569 0.3190"}}, "run_times": ["one phase's search with PET-MAD, and its r²SCAN+rVV10 relaxations in our DFT code, 6 runs (95 atoms): 417 to 2,983 s each on 8 vCPUs (AMD EPYC, Intel Xeon).", "r²SCAN+rVV10 relaxations and responses to fields and strains, for 3 phases, in our DFT code (95 atoms): 5,506 s on 16 vCPUs (Intel Xeon).", "the phases relaxed again in r²SCAN, in our DFT code, with steps from PET-MAD (95 atoms): 559 s on 8 vCPUs (Intel Xeon).", "r²SCAN relaxations and responses to fields and strains, for 3 phases, in our DFT code (95 atoms): 3,194 s on 16 vCPUs (Intel Xeon).", "the phases relaxed again in PBEsol, in our DFT code, with steps from PET-MAD (95 atoms): 493 s on 8 vCPUs (Intel Xeon).", "PBEsol relaxations and responses to fields and strains, for 3 phases, in our DFT code (95 atoms): 3,165 s on 16 vCPUs (Intel Xeon).", "the phases relaxed again in LDA, in our DFT code, with steps from PET-MAD (95 atoms): 163 s on 8 vCPUs (AMD EPYC).", "LDA relaxations and responses to fields and strains, for 3 phases, in our DFT code (95 atoms): 1,976 s on 16 vCPUs (AMD EPYC 9755).", "HSE06 relaxations and responses to fields and strains, for 3 phases, in our DFT code (95 atoms): 20,552 s on 16 vCPUs (Intel Xeon)."]}